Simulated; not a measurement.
{"material": "ZrO2 with Lu on 3.12% of the cation sites and Nb on 3.12% of the cation sites, stress-free", "series": ["Fluorite oxides with 1 Lu on cation sites and 1 Nb on cation sites, in a cell of 32 formula units, stress-free: the host changes", "ZrO2 with 1 X on cation sites and 1 Nb on cation sites, in a cell of 32 formula units, stress-free: the element X changes", "ZrO2 with n Lu on cation sites and n Nb on cation sites, in a cell of 32 formula units, stress-free: the number n changes"], "method": "Plane-wave PAW DFT in our DFT code, with static nuclei, in a neutral periodic cell of 32 formula units, Zr30LuNbO64. Structures were searched with the learned potential PET-MAD, which also proposed the steps, and relaxed on r²SCAN+rVV10's forces at the k-point (¼, ¼, ¼). Values in r²SCAN, PBEsol and LDA are each relaxed again in that functional, on its own lattice, and HSE06's are single points on the r²SCAN+rVV10 structures. Energies, gaps and charges are taken on four k-points that include Γ, after a search for lower electronic states, which also tries spin in the main method, and in the others if the gap is narrow. A gap is between the last filled and the first empty level there, a defect's included. The smooth cutoff is centred at 570 eV, or 510 eV in HSE06. The cell's edges are free and its angles held, but for the monoclinic phase's own. The polar phase's long axis is a, its polar and spacer layers alternate along b, and its polar axis is c. Space groups are those of the pure oxides. Each phase was tested for a plateau by relaxing its atoms further, towards 0.001 eV/Å, and then its cell if they moved, and any fall of over 0.5 meV per formula unit was kept. The cations are in one fixed quasi-random arrangement. Coordinations are Hoppe's effective ones, with their weighted bond lengths. The search for the tetragonal phase leans against forms in which Hf and Zr lose their eighth bond, and of two searches for a sevenfold phase, one that keeps it whole is preferred to one that half collapses. Two cells' levels are lined up by the mean electrostatic potential at their O atoms. There is no vibrational, surface or interface energy.", "known_errors": ["The checks against measurements give mean differences, for r²SCAN+rVV10 unless another method is named. Our marks were set beforehand. A value's is in brackets, and changes between compositions or stresses have to be within 50% of their size, with 80% going the right way.", "The polar phase's lattice constants, against measured ones of HfO2 with Ce, Y or Zr and of ZrO2: 0.6% off on 16 values (mark 1%). This met our marks.", "The HSE06 gap, against a film of Hf0.5Zr0.5O2: 6% too high on 1 value (mark 10%). This met our marks.", "The tetragonal phase's energy over the monoclinic's at 0 K, against the heats of that change in hot HfO2 and ZrO2: 28% too high on 2 values (mark 30%); the change is 98% off. This missed our marks.", "Whether the dopants with which one lab found a high remanent polarisation (Y, La, Sr, Ba, Nd, Sm and Er) favour polar over monoclinic HfO2, at 6.25%, more than those with a low one (Al, Ga, In, Mg, Co and Ni): 42 of 42 pairs go the right way. This met our marks. The order within either group wasn't tested.", "Which way HfO2's phases move with more Y, Sr, Ba, Mg or Ce, against experiment: 5 of 6 go the right way. This met our marks. The wrong one is Mg's.", "Other dopants weren't checked, nor the effects of vacancies or strain.", "VASP's r²SCAN+rVV10 differs by 6% on 23 energies (of 36 meV per formula unit on average).", "In undoped crystals, on 33 energies (of 47 meV per formula unit on average), the differences from the RPA are 6% for r²SCAN+rVV10, 33% for r²SCAN, 13% for PBEsol, 35% for LDA and 50% for HSE06.", "A doped cell's stress-free phases are searched twice, the second time harder. So a lower form may remain.", "Another quasi-random arrangement of the dopants changed 84 energies between phases by 24% on average, and 28 meV per formula unit at most."], "energy_over_the_polar_phase_meV_per_formula_unit": {"monoclinic (P2₁/c)": {"r²SCAN+rVV10": -32.7, "r²SCAN": -48.5, "PBEsol": -51.2, "LDA": -38.4, "HSE06": -59.6, "methods_agree_on_the_sign": "yes"}, "antipolar orthorhombic (Pbca)": {"r²SCAN+rVV10": -14.1, "r²SCAN": -9.9, "PBEsol": -11.4, "LDA": -13.7, "HSE06": -7.2, "methods_agree_on_the_sign": "yes"}, "tetragonal (P4₂/nmc)": {"r²SCAN+rVV10": 22.6, "r²SCAN": 25.8, "PBEsol": 22.8, "LDA": 8.2, "HSE06": 26.5, "methods_agree_on_the_sign": "yes"}}, "lowest_of_these": {"r²SCAN+rVV10": "monoclinic", "r²SCAN": "monoclinic", "PBEsol": "monoclinic", "LDA": "monoclinic", "HSE06": "monoclinic"}, "r²SCAN+rVV10_over_the_polar_phase_in_two_other_quasi_random_arrangements_searched_once_meV_per_formula_unit": [{"monoclinic": -33.4, "antipolar": -14.3, "tetragonal": 18.4}, {"monoclinic": -34.1, "antipolar": -13.2, "tetragonal": 22.1}], "changes": {"from": "ZrO2, stress-free", "the monoclinic (P2₁/c) phase's energy over the polar phase's, in meV per formula unit": {"r²SCAN+rVV10": 1.5, "r²SCAN": 1.9, "PBEsol": 1.5, "LDA": 1.1, "HSE06": 3.1, "methods_agree_on_the_sign": "too close to tell"}, "the antipolar orthorhombic (Pbca) phase's energy over the polar phase's, in meV per formula unit": {"r²SCAN+rVV10": -0.3, "r²SCAN": 0.1, "PBEsol": -0.2, "LDA": -0.5, "HSE06": 0.2, "methods_agree_on_the_sign": "too close to tell"}, "the tetragonal (P4₂/nmc) phase's energy over the polar phase's, in meV per formula unit": {"r²SCAN+rVV10": -4.2, "r²SCAN": -4.6, "PBEsol": -3.2, "LDA": -1.9, "HSE06": -5.2, "methods_agree_on_the_sign": "too close to tell"}, "the polar phase's gap, in eV": {"r²SCAN+rVV10": -0.84, "r²SCAN": -0.83, "PBEsol": -0.73, "LDA": -0.75, "HSE06": -0.86, "methods_agree_on_the_sign": "yes"}, "the polar phase's last filled and first empty levels, in eV": {"HSE06": [0.03, -0.83]}}, "phases": {"polar orthorhombic (Pca2₁)": {"search": "PET-MAD relaxed 51 starts, of which 51 kept this phase, and r²SCAN+rVV10 refined 2.", "r²SCAN+rVV10": {"a_b_c_A": [5.272, 5.06, 5.084], "volume_per_cation_site_A3": 33.9, "by_element": {"Lu": {"coordination": 6.8, "bond_A": 2.231, "bader_charge_e": 2.22}, "Zr": {"coordination": 6.7, "bond_A": 2.146, "bader_charge_e": 2.69}, "Nb": {"coordination": 6.4, "bond_A": 2.043, "bader_charge_e": 2.88}, "O": {"coordination": 3.4, "bond_A": 2.142, "bader_charge_e": -1.34}}, "mean_anion_shifts_from_fluorite_A": {"tetragonal_along_a": 0.358, "polar_along_c": 0.287, "antipolar_along_c": 0.28}, "rms_shift_from_the_pure_phase_A": 0.04}, "r²SCAN": {"a_b_c_A": [5.288, 5.072, 5.099]}, "PBEsol": {"a_b_c_A": [5.258, 5.051, 5.072]}, "LDA": {"a_b_c_A": [5.213, 5.016, 5.031]}, "gap_eV": {"r²SCAN+rVV10": 3.56, "r²SCAN": 3.57, "PBEsol": 3.14, "LDA": 3.15, "HSE06": 4.66}}, "monoclinic (P2₁/c)": {"search": "PET-MAD relaxed 51 starts, of which 51 kept this phase, and r²SCAN+rVV10 refined 2.", "r²SCAN+rVV10": {"a_b_c_A": [5.286, 5.126, 5.232], "angles_deg": [90.0, 90.0, 99.1], "volume_per_cation_site_A3": 35.0, "by_element": {"Lu": {"coordination": 6.8, "bond_A": 2.223, "bader_charge_e": 2.21}, "Zr": {"coordination": 6.7, "bond_A": 2.142, "bader_charge_e": 2.68}, "Nb": {"coordination": 6.4, "bond_A": 2.044, "bader_charge_e": 2.88}, "O": {"coordination": 3.4, "bond_A": 2.14, "bader_charge_e": -1.34}}}, "r²SCAN": {"a_b_c_A": [5.33, 5.153, 5.224], "angles_deg": [90.0, 90.0, 99.4]}, "PBEsol": {"a_b_c_A": [5.294, 5.127, 5.211], "angles_deg": [90.0, 90.0, 99.6]}, "LDA": {"a_b_c_A": [5.237, 5.084, 5.181], "angles_deg": [90.0, 90.0, 99.5]}, "gap_eV": {"r²SCAN+rVV10": 3.51, "r²SCAN": 3.46, "PBEsol": 3.06, "LDA": 3.1, "HSE06": 4.59}, "last_filled_and_first_empty_levels'_shifts_from_the_polar_phase_eV": {"HSE06": [-0.01, -0.08]}}, "antipolar orthorhombic (Pbca)": {"search": "PET-MAD relaxed 51 starts, of which 51 kept this phase, and r²SCAN+rVV10 refined 2.", "r²SCAN+rVV10": {"a_b_c_A": [5.259, 5.032, 5.084], "volume_per_cation_site_A3": 33.63, "by_element": {"Lu": {"coordination": 6.9, "bond_A": 2.234, "bader_charge_e": 2.22}, "Zr": {"coordination": 6.8, "bond_A": 2.149, "bader_charge_e": 2.69}, "Nb": {"coordination": 6.6, "bond_A": 2.051, "bader_charge_e": 2.88}, "O": {"coordination": 3.4, "bond_A": 2.145, "bader_charge_e": -1.34}}}, "r²SCAN": {"a_b_c_A": [5.269, 5.044, 5.099]}, "PBEsol": {"a_b_c_A": [5.248, 5.021, 5.072]}, "LDA": {"a_b_c_A": [5.21, 4.985, 5.031]}, "gap_eV": {"r²SCAN+rVV10": 3.62, "r²SCAN": 3.61, "PBEsol": 3.2, "LDA": 3.21, "HSE06": 4.73}, "last_filled_and_first_empty_levels'_shifts_from_the_polar_phase_eV": {"HSE06": [-0.13, -0.06]}}, "tetragonal (P4₂/nmc)": {"search": "PET-MAD relaxed 51 starts, of which 51 kept this phase, and r²SCAN+rVV10 refined 2.", "r²SCAN+rVV10": {"a_b_c_A": [5.203, 5.086, 5.082], "volume_per_cation_site_A3": 33.62, "by_element": {"Lu": {"coordination": 7.5, "bond_A": 2.267, "bader_charge_e": 2.24}, "Zr": {"coordination": 6.7, "bond_A": 2.155, "bader_charge_e": 2.7}, "Nb": {"coordination": 4.3, "bond_A": 1.922, "bader_charge_e": 2.84}, "O": {"coordination": 3.3, "bond_A": 2.149, "bader_charge_e": -1.34}}, "rms_shift_from_the_pure_phase_A": 0.07, "share_of_Hf_and_Zr_with_eight_bonds_of_those_that_vacancies_allow": 1}, "r²SCAN": {"a_b_c_A": [5.23, 5.096, 5.093]}, "PBEsol": {"a_b_c_A": [5.181, 5.074, 5.07]}, "LDA": {"a_b_c_A": [5.11, 5.037, 5.032]}, "gap_eV": {"r²SCAN+rVV10": 3.7, "r²SCAN": 3.76, "PBEsol": 3.31, "LDA": 3.19, "HSE06": 4.96}, "last_filled_and_first_empty_levels'_shifts_from_the_polar_phase_eV": {"HSE06": [-0.17, 0.13]}}, "non-polar orthorhombic (Pbcn)": {"search": "PET-MAD relaxed 51 starts, of which 51 kept this phase, and r²SCAN+rVV10 refined 2.", "not_found": "In r²SCAN+rVV10 it relaxed to a structure nearer to the tetragonal phase. It ended 0.07 Å rms from the pure tetragonal phase, with 0 atoms over 0.7 Å from its sites, and 3% of the way to the monoclinic phase. That end lies at +22.7 meV per formula unit from the polar phase."}}, "r²SCAN+rVV10_structure_of_the_polar_phase": {"cell_A": [[10.543, 0.0, 0.0], [0.0, 10.121, 0.0], [0.0, 0.0, 10.167]], "fractional_positions": {"Lu": "0.0140 0.0085 0.0006", "Zr": "0.0160 0.0085 0.4999; 0.9839 0.2412 0.2504; 0.9860 0.2401 0.7504; 0.0150 0.5081 0.0005; 0.0149 0.5091 0.5000; 0.9837 0.7435 0.2517; 0.9837 0.7420 0.7515; 0.2338 0.0099 0.2497; 0.2344 0.0076 0.7494; 0.2632 0.2395 0.9960; 0.2654 0.2414 0.5001; 0.2347 0.5082 0.7508; 0.2668 0.7433 0.9983; 0.2645 0.7416 0.5005; 0.5149 0.0090 0.0008; 0.5154 0.0068 0.5001; 0.4870 0.2416 0.2524; 0.4849 0.2405 0.7502; 0.5157 0.5081 0.9994; 0.5157 0.5068 0.5007; 0.4842 0.7420 0.2485; 0.4855 0.7409 0.7491; 0.7353 0.0098 0.2491; 0.7352 0.0088 0.7510; 0.7656 0.2413 0.0005; 0.7665 0.2416 0.5015; 0.7341 0.5101 0.2500; 0.7351 0.5078 0.7497; 0.7669 0.7415 0.9981; 0.7646 0.7419 0.5007", "Nb": "0.2335 0.5090 0.2487", "O": "0.1357 0.1508 0.1290; 0.1163 0.1448 0.3764; 0.1343 0.1429 0.6239; 0.1225 0.1495 0.8718; 0.0699 0.4162 0.1883; 0.1876 0.4128 0.4222; 0.0684 0.4082 0.6772; 0.1839 0.4112 0.9322; 0.1411 0.6391 0.1298; 0.1164 0.6424 0.3742; 0.1350 0.6428 0.6256; 0.1157 0.6429 0.8773; 0.0701 0.9078 0.1884; 0.1856 0.9108 0.4328; 0.0663 0.9093 0.6798; 0.1878 0.9068 0.9256; 0.3832 0.1137 0.1261; 0.3660 0.1061 0.3760; 0.3844 0.1065 0.6250; 0.3676 0.1040 0.8755; 0.3129 0.3535 0.1868; 0.4350 0.3382 0.4328; 0.3163 0.3400 0.6805; 0.4319 0.3401 0.9316; 0.3813 0.6025 0.1278; 0.3593 0.6019 0.3708; 0.3845 0.6052 0.6236; 0.3671 0.6061 0.8750; 0.3190 0.8428 0.1778; 0.4341 0.8367 0.4302; 0.3178 0.8391 0.6796; 0.4367 0.8380 0.9316; 0.6329 0.1455 0.1262; 0.6160 0.1440 0.3759; 0.6346 0.1434 0.6258; 0.6145 0.1440 0.8763; 0.5657 0.4094 0.1805; 0.6842 0.4092 0.4301; 0.5665 0.4089 0.6802; 0.6824 0.4093 0.9304; 0.6327 0.6442 0.1256; 0.6130 0.6429 0.3758; 0.6342 0.6429 0.6254; 0.6171 0.6438 0.8750; 0.5658 0.9114 0.1820; 0.6838 0.9101 0.4307; 0.5661 0.9096 0.6800; 0.6833 0.9115 0.9319; 0.8792 0.1104 0.1297; 0.8666 0.1067 0.3768; 0.8851 0.1055 0.6256; 0.8625 0.1112 0.8729; 0.8192 0.3454 0.1798; 0.9354 0.3402 0.4316; 0.8176 0.3404 0.6805; 0.9363 0.3393 0.9330; 0.8857 0.6084 0.1255; 0.8645 0.6062 0.3760; 0.8845 0.6059 0.6253; 0.8662 0.5999 0.8755; 0.8167 0.8414 0.1801; 0.9340 0.8389 0.4317; 0.8151 0.8398 0.6799; 0.9296 0.8325 0.9262"}}, "run_times": ["one phase's search with PET-MAD, and its r²SCAN+rVV10 relaxations in our DFT code, 20 runs (96 atoms): 107 to 413 s each on 8 vCPUs (AMD EPYC).", "tighter r²SCAN+rVV10 relaxations of the phases in our DFT code, 12 runs (96 atoms): 42 to 523 s each on 8 vCPUs (AMD EPYC, Intel Xeon).", "r²SCAN+rVV10 single points in our DFT code, with a search for lower electronic states and Bader charges (96 atoms): 845 s on 16 vCPUs (AMD EPYC).", "the phases, bands and saddle relaxed again in r²SCAN, in our DFT code, with steps from PET-MAD (96 atoms): 992 s on 8 vCPUs (AMD EPYC).", "tighter r²SCAN relaxations of the phases in our DFT code (96 atoms): 155 s on 8 vCPUs (AMD EPYC).", "r²SCAN single points in our DFT code, with a search for lower electronic states (96 atoms): 390 s on 16 vCPUs (AMD EPYC).", "the phases, bands and saddle relaxed again in PBEsol, in our DFT code, with steps from PET-MAD (96 atoms): 1,253 s on 8 vCPUs (AMD EPYC).", "tighter PBEsol relaxations of the phases in our DFT code (96 atoms): 385 s on 8 vCPUs (Intel Xeon).", "PBEsol single points in our DFT code, with a search for lower electronic states (96 atoms): 103 s on 16 vCPUs (AMD EPYC).", "the phases, bands and saddle relaxed again in LDA, in our DFT code, with steps from PET-MAD (96 atoms): 1,292 s on 8 vCPUs (AMD EPYC).", "tighter LDA relaxations of the phases in our DFT code (96 atoms): 327 s on 8 vCPUs (Intel Xeon).", "LDA single points in our DFT code, with a search for lower electronic states (96 atoms): 88 s on 16 vCPUs (AMD EPYC).", "HSE06 single points in our DFT code, with a search for lower electronic states (96 atoms): 59 s on one H200.", "r²SCAN+rVV10 single points in our DFT code, with a search for lower electronic states, 3 runs (96 atoms): 58 to 113 s each on 16 vCPUs (AMD EPYC).", "HSE06 single points in our DFT code, with a search for lower electronic states (96 atoms): 71 s on one H100."]}